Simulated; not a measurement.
{"formula": "Ge3S2Cl2", "space_group": "C2/m", "property": "refractive index and optical absorption", "method": {"name": "r²SCAN+rVV10 by independent particles, moved to HSE06's gap, without excitons, local fields, phonons or spin–orbit coupling", "program": "dft", "known_error": "In our tests on 54 crystals with direct gaps over 1.2 eV, it missed the refractive index measured below the gap by 3% on average, while Abbe numbers were about a quarter too high, and absorption near the edge was often only half the measured."}, "notes": ["Local fields would lower the index and the absorption most for light polarised perpendicular to its layers. In our tests on four layered semiconductors, that index less the one within the layers was 0.2 to 0.6 too high, so a large birefringence may be half the real one, and a small one many times too small or of the wrong sign.", "The onsets share the error of HSE06's gap. In our tests on 150 semiconductors to which it gave 1 to 4 eV, HSE06 missed the measured gap by 0.3 eV on average, and was up to about 1 eV too narrow in ionic ones.", "Coordinates of k are in the reciprocal axes of the conventional cell."], "caution": "Some of these results are doubtful; see the notes after them.", "structure": {"cell": {"a": 15.208, "b": 3.696, "c": 5.822, "beta": 103.28}, "sites": [["Ge", "2a", 0, 0, 0], ["Ge", "4i", 0.2544, 0, 0.2605], ["S", "4i", 0.1584, 0, 0.8545], ["Cl", "4i", 0.4223, 0, 0.6994]], "relaxed_in": "r²SCAN+rVV10", "starting_structure": "a calculated one from the Alexandria database"}, "values": {"refractive_index_at_long_wavelengths": 2.83, "electronic_permittivity": 8.0, "refractive_index_at_589_nm": 3.31, "refractive_index_at_589_nm_by_polarisation": {"along b": 3.07, "at 46° from a": 3.16, "at 33° from c": 3.66}, "birefringence_at_long_wavelengths": 0.159, "birefringence_at_589_nm": 0.587, "abbe_number": null, "onset_of_direct_absorption_at_1_per_μm_eV": 2.14, "onset_above_band_gap_eV": 0.69, "onset_of_direct_absorption_at_10_per_μm_eV": 2.54, "direct_absorption_at_589_nm_per_μm": 0.48, "efficiency_of_an_ideal_solar_cell_0.5_μm_thick_by_direct_absorption_percent": 12.2}, "ground_state": {"method": "r²SCAN+rVV10", "program": "dft", "energy_above_hull_meV_per_atom": 75, "magnetic_order": "none"}, "notes_on_the_results": {"notes": ["Every transition is moved up by 0.43 eV, which makes the least direct gap 2.09 eV, as in HSE06. The band gap in HSE06 is 1.44 eV, and without phonons nothing is absorbed between the two.", "The transition across r²SCAN+rVV10's least direct gap, at the zone-boundary point k = (0, 0, 0.5), is allowed: its Kane energy 2|p|²/m is 1.15 eV, as a mean over polarisations.", "Some polarisation reaches 1 per μm at 2.11 eV, and at 2.37 eV all of them do, a spread of 0.27 eV. The first polarisation lies at 26° from c and the last along b, 90° apart.", "Up to 9 eV, the mean ε₂, smoothed by 0.1 eV, has peaks of 6.7 at 3.2 eV and 13 at 5.2 eV.", "Light of 589 nm lies above the direct gap, so the index there is the real part of a complex one, which we haven't tested and which can change fast with the wavelength. The mean index rises by 0.3469 from 656 to 486 nm, for an Abbe number of 6.7, which doesn't count, since the crystal absorbs at or near those wavelengths.", "Sunlight (AM1.5G) offers 31.1 mA/cm² above the band gap of 1.44 eV, of which a film 500 nm thick on a mirror, with no reflection at its front, absorbs 11.8 by direct transitions. With only the radiative loss of a perfect absorber with that gap, a film's efficiency would be 12.2%. With so indirect a gap a real film also absorbs with a phonon's help, as silicon does, and could be far more efficient.", "The remaining notes are on the crystal's structure and ground state.", "At its size, the gap in r²SCAN+rVV10 is typically 20 to 40% too narrow, by our tests, and can be under half the real one."]}, "run_times": {"this_property": ["HSE06 single point with band energies (7 atoms, 135 k-points, bands at 7 k-points): 22 s on 16 vCPUs (Intel Xeon).", "r²SCAN+rVV10 single point with independent-particle optics (7 atoms, 135 k-points, 65 bands, k·p interpolation between the k-points): 16 s on 4 vCPUs (AMD EPYC).", "r²SCAN+rVV10 single point with independent-particle optics (7 atoms, 135 k-points, 1 k-point for the optics, 13 empty bands): 11 s on 4 vCPUs (AMD EPYC).", "Together these used 7.7 vCPU-minutes."]}}